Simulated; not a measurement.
{"series": "BH* → B* + H* on Ir(211)", "what_changes": "the layer that covers the face", "about": "These values are gathered from the members' own records, and the series may have further members that aren't given here. A pair of members is compared in the methods that have both. The methods disagree on it if two put it in opposite orders, each by more than any stated margin, and it's otherwise too close to tell if one is within that margin. Signs are counted likewise. A percentage is null where the mean size is within the margin. Agreement between methods doesn't show that they're right.", "quantities": [{"quantity": "the top above the reactants, in eV", "methods_and_checks": ["Plane-wave PAW DFT. rev-vdW-DF2 made the structures and vibrations, from starts that learned potentials proposed, and r²SCAN+rVV10, optB88-vdW and RPBE are single points on those structures. optB88-vdW is close kin to rev-vdW-DF2, so their agreement shows little. RPBE has no dispersion, so it binds large fragments too weakly, to the slab and to each other. A star marks what is adsorbed. Energies are electronic, with no zero-point energy unless they say so. PET-MAD ran with D3 dispersion. A covered cell keeps its whole layer, and no barrier to getting through that is counted. Against 15 barriers of small molecules on Ru, Rh, Ir and NiAl, derived from measurements (three are those of functionals that match molecular beams, one of them RPBE), the mean absolute error was 0.41 eV (46% of the mean size) in rev-vdW-DF2, 0.50 (55%) in r²SCAN+rVV10, 0.35 (39%) in optB88-vdW and 0.16 (18%) in RPBE. On average rev-vdW-DF2 put the 7 from the gas 0.56 eV (77%) too low, the 5 splittings on the surface 0.29 eV (31%) too low and the 3 recombinations 0.28 eV (22%) too high. In rev-vdW-DF2, 29 differences between them of over 0.2 eV (0.87 on average) were 58% off, and 86% had the right sign. So rev-vdW-DF2 missed our pass mark (0.2 eV and 25%, with differences under 50% off and 85% right in sign). RPBE met it. Trends between faces are barely tested. No measured case had a halogen, a precursor or a large ligand, or was on Mo or a silicide. That check is of clean faces. Among spectators only two values were checked, water's binding among O on Ru and CO's barrier to burning among O on Rh (with 0.44 of a layer, against the measured 0.5), and the mean absolute error was 0.18 eV (20% of the mean size) in rev-vdW-DF2, 0.33 (37%) in r²SCAN+rVV10, 0.18 (21%) in optB88-vdW and 0.27 (30%) in RPBE. These are too few for a pass."], "members": [{"member": "none", "note": "The saddle's mode hardly changes the reacting B–H distance, so it's mainly another motion, such as a turn, a slide or an approach to the slab.", "rev-vdW-DF2": 0.24, "r²SCAN+rVV10": 0.23, "optB88-vdW": 0.28, "RPBE": 0.27}, {"member": "F*, 16 in the cell, or 14.6 a nm²", "note": "Its own record lists doubts. ", "rev-vdW-DF2": 0.61, "r²SCAN+rVV10": 1.34, "optB88-vdW": 0.75, "RPBE": 0.07}], "agreement": {"margin": 0.05, "all methods but RPBE": {"on_each_member's_sign": {"agree": 2, "disagree": 0}, "on_each_pair's_order": {"agree": 1, "disagree": 0}}, "all methods": {"on_each_member's_sign": {"agree": 2, "disagree": 0}, "on_each_pair's_order": {"agree": 0, "disagree": 1}}, "r²SCAN+rVV10 against rev-vdW-DF2": {"on_each_member's_sign": {"agree": 2, "disagree": 0}, "on_each_pair's_order": {"agree": 1, "disagree": 0}, "mean_difference": 0.36, "mean_absolute_difference_as_percent_of_the_mean_size": 87.1, "mean_absolute_difference_in_changes_between_members_as_percent_of_their_mean_size": 200.0}, "optB88-vdW against rev-vdW-DF2": {"on_each_member's_sign": {"agree": 2, "disagree": 0}, "on_each_pair's_order": {"agree": 1, "disagree": 0}, "mean_difference": 0.09, "mean_absolute_difference_as_percent_of_the_mean_size": 21.2, "mean_absolute_difference_in_changes_between_members_as_percent_of_their_mean_size": 27.0}, "RPBE against rev-vdW-DF2": {"on_each_member's_sign": {"agree": 2, "disagree": 0}, "on_each_pair's_order": {"agree": 0, "disagree": 1}, "mean_difference": -0.255, "mean_absolute_difference_as_percent_of_the_mean_size": 67.1, "mean_absolute_difference_in_changes_between_members_as_percent_of_their_mean_size": 154.1}}}]}